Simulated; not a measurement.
{"formula": "K4PaPu3Te8", "space_group": "R-3m", "property": "electric field gradients and quadrupole couplings", "method": {"name": "r²SCAN+rVV10", "program": "dft", "known_error": "In our tests on 74 crystals, none a known magnet or with a U, 83 quadrupole couplings lay typically 10% from the measured ones, but small ones can be far off, and in four salts with nearly degenerate d orbitals Fe's Mössbauer splittings were mostly 1.6 to 3 times too large."}, "notes": ["The gradients are for atoms at rest. Vzz is the tensor's principal value of largest size. A coupling is the size of eQVzz/h, for the isotope's tabulated quadrupole moment Q (Stone, IAEA, INDC(NDS)-0833, 2021). A site's number counts its element's sites in the structure's order.", "Spin–orbit coupling is left out, which can move the gradients at and beside Pa, Pu and Te. In our tests it moved some heavy elements' by next to nothing, and Bi's in Bi₂Se₃ by over half.", "The gradients are those of the magnetic state, whose order, uneven filling of the orbitals or slight distortion can give a site a gradient or an asymmetry that the structure's symmetry forbids. Where it makes a site's atoms differ, the largest is given. An NQR line leaves out the hyperfine field of that order, which would split it.", "The remaining notes are on the crystal's structure and ground state.", "Few compounds of Pa have been made, so a missing competing phase is likelier than usual.", "A partly filled 5f shell has several states in r²SCAN, and a calculation can end in one that is up to 0.1 eV per atom above the lowest, with another gap and another ranking of the magnetic orders. In our tests, r²SCAN's volumes for metals with moments on uranium, plutonium or americium ran from 6% too small to 15% too large.", "r²SCAN+rVV10 can give a metal moments that are too large, or that the real one lacks, and can choose the wrong order."], "caution": "Some of these results are doubtful; see the notes after them.", "values": {"sites": {"K1": {"Vzz_1e21_V_per_m2": -0.65, "asymmetry": 0.0, "Vzz_axis": "along c", "isotope": "39K", "quadrupole_coupling_size_MHz": 0.955, "highest_NQR_line_MHz": 0.477}, "K2": {"Vzz_1e21_V_per_m2": -0.79, "asymmetry": 0.47, "Vzz_axis": "at 53° to its shortest bond (to Te)", "isotope": "39K", "quadrupole_coupling_size_MHz": 1.15, "highest_NQR_line_MHz": 0.598}, "Pa": {"Vzz_1e21_V_per_m2": null}, "Pu": {"Vzz_1e21_V_per_m2": null}, "Te1": {"Vzz_1e21_V_per_m2": 0.23, "asymmetry": 0.0}, "Te2": {"Vzz_1e21_V_per_m2": 1.39, "asymmetry": 0.39}}}, "structure": {"cell": {"a": 9.174, "c": 24.176}, "sites": [["K", "3a", 0, 0, 0], ["K", "9e", 0.5, 0, 0], ["Pa", "3b", 0, 0, 0.5], ["Pu", "9d", 0.5, 0, 0.5], ["Te", "6c", 0, 0, 0.239], ["Te", "18h", 0.1629, 0.8371, 0.5716]], "relaxed_in": "r²SCAN+rVV10", "starting_structure": "a calculated one from the Alexandria database"}, "ground_state": {"method": "r²SCAN+rVV10", "program": "dft", "energy_above_hull_meV_per_atom": 0, "magnetic_order": "ferromagnetic", "kind_of_order_is_decided_in_this_method": false}, "notes_on_the_results": {"notes": ["In 10²¹ V/m², Vzz comes out as +1.61 (asymmetry 0.00) at Pa and +8.38 (asymmetry 0.64) at Pu. That isn't given as a value, since the f shell may be partly filled, and this calculation can't be relied on for which of its orbitals are filled.", "At Te1 and Te2, a coarser mesh of k-points may change the gradient by up to a quarter, or by 0.04 × 10²¹ V/m² where it is small.", "The remaining notes are on the crystal's structure and ground state.", "The ground state's moments on protactinium and plutonium are the spins alone, without the orbital moments that spin–orbit coupling brings. The real moments on protactinium and plutonium, and their order, may be quite different, and in many such metals they vanish.", "The magnetic order is undecided, since the states that were compared may fill their orbitals differently.", "The ground state's Fermi level lies less than 0.1 eV above a gap of about 0.5 eV, with 1 electron between them for every 16 atoms. DFT can miss strong correlation in the 5f bands of protactinium and plutonium, so the real states at the Fermi level may be quite different."]}, "run_times": {"this_property": ["r²SCAN+rVV10 single point with electric field gradients, with its SCF unconverged (16 atoms, 7×7×7 k-mesh, spin-polarised): 7.4 min on 16 vCPUs (Intel Xeon).", "r²SCAN+rVV10 single point with electric field gradients, 2 runs (16 atoms, spin-polarised): 3.5 min (196 k-points) and 4.3 min (7×7×7 k-mesh) on 16 vCPUs (Intel Xeon).", "Together these used 4.1 vCPU-hours."]}}